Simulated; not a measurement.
{"formula": "CaSi2", "space_group": "P4_332", "property": "electric field gradients and quadrupole couplings", "method": {"name": "r²SCAN", "program": "dft", "known_error": "In our tests on 74 crystals, 83 quadrupole couplings of various elements lay typically 10% from the measured ones, and within 25% four times in five, though small ones can be far off."}, "notes": ["The gradients are for atoms at rest. Vzz is the tensor's principal value of largest size. A coupling is the size of eQVzz/h, for the isotope's tabulated quadrupole moment Q (Stone, IAEA, INDC(NDS)-0833, 2021)."], "caution": "Some of these results are doubtful; see the notes after them.", "values": {"sites": {"Ca": {"Vzz_1e21_V_per_m2": 2.36, "asymmetry": 0.0, "Vzz_axis": "along ⟨111⟩ (towards a neighbouring Si)", "isotope": "43Ca", "quadrupole_coupling_size_MHz": 2.33, "highest_NQR_line_MHz": 0.5}, "Si": {"Vzz_1e21_V_per_m2": -2.97, "asymmetry": 0.0}}}, "structure": {"cell": {"a": 6.358}, "sites": [["Ca", "4a", 0.125, 0.125, 0.125], ["Si", "8c", 0.4277, 0.4277, 0.4277]], "relaxed_in": "r²SCAN", "starting_structure": "a calculated one from the Alexandria database"}, "ground_state": {"method": "r²SCAN", "program": "dft", "energy_above_hull_meV_per_atom": 51, "magnetic_order": "none"}, "notes_on_the_results": {"notes": ["Among the atoms of Ca, Vzz lies along 4 different directions.", "At Si, a coarser mesh of k-points may change the gradient by up to a quarter, or by 0.04 × 10²¹ V/m² where it is small.", "The remaining notes are on the crystal's structure and ground state.", "The crystal lies 51 meV per atom above another structure of this formula, one from the Materials Project in space group R-3m."]}, "run_times": {"this_property": ["r²SCAN single point with electric field gradients, 2 runs (12 atoms): 13 s (500 k-points) and 19 s (686 k-points) on 4 vCPUs (Intel Xeon)."]}}